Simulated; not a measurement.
{"formula": "Ca6P2N", "space_group": "P2_1/c", "property": "electric field gradients and quadrupole couplings", "method": {"name": "r²SCAN+rVV10", "program": "dft", "known_error": "In our tests on 74 crystals, none a known magnet or with a U, 83 quadrupole couplings lay typically 10% from the measured ones, but small ones can be far off, and in four salts with nearly degenerate d orbitals Fe's Mössbauer splittings were mostly 1.6 to 3 times too large."}, "notes": ["The gradients are for atoms at rest. Vzz is the tensor's principal value of largest size. A coupling is the size of eQVzz/h, for the isotope's tabulated quadrupole moment Q (Stone, IAEA, INDC(NDS)-0833, 2021). A site's number counts its element's sites in the structure's order.", "The gradients are those of the magnetic state, whose order, uneven filling of the orbitals or slight distortion can give a site a gradient or an asymmetry that the structure's symmetry forbids. Where it makes a site's atoms differ, the largest is given. An NQR line leaves out the hyperfine field of that order, which would split it.", "The remaining notes are on the crystal's structure and ground state.", "r²SCAN+rVV10 can give a metal moments that are too large, or that the real one lacks, and can choose the wrong order."], "caution": "Some of these results are doubtful; see the notes after them.", "structure": {"cell": {"a": 6.514, "b": 7.55, "c": 11.119, "beta": 124.46}, "sites": [["Ca", "4e", 0.1212, 0.0381, 0.2436], ["Ca", "4e", 0.2134, 0.7101, 0.0574], ["Ca", "4e", 0.3671, 0.1586, 0.0601], ["P", "4e", 0.2921, 0.1081, 0.7451], ["N", "2a", 0, 0, 0]], "relaxed_in": "r²SCAN+rVV10", "starting_structure": "a calculated one from the Alexandria database"}, "values": {"sites": {"Ca1": {"Vzz_1e21_V_per_m2": 3.25, "asymmetry": 0.81, "isotope": "43Ca", "quadrupole_coupling_size_MHz": 3.2, "highest_NQR_line_MHz": 0.638}, "Ca2": {"Vzz_1e21_V_per_m2": -3.43, "asymmetry": 0.72, "isotope": "43Ca", "quadrupole_coupling_size_MHz": 3.39, "highest_NQR_line_MHz": 0.685}, "Ca3": {"Vzz_1e21_V_per_m2": -3.66, "asymmetry": 0.23, "isotope": "43Ca", "quadrupole_coupling_size_MHz": 3.61, "highest_NQR_line_MHz": 0.77}, "P": {"Vzz_1e21_V_per_m2": -2.56, "asymmetry": 0.76}, "N": {"Vzz_1e21_V_per_m2": -1.53, "asymmetry": 0.67, "Vzz_axis": "at 37° to its shortest bond (to Ca)", "isotope": "14N", "quadrupole_coupling_size_MHz": 0.757, "highest_NQR_line_MHz": 0.695}}}, "ground_state": {"method": "r²SCAN+rVV10", "program": "dft", "energy_above_hull_meV_per_atom": 63, "magnetic_order": "ferromagnetic"}, "notes_on_the_results": {"notes": ["By Löwdin's projections, N's p orbital along the axis of Vzz holds 1.48 electrons, and the two across it 1.44 each on average. These counts move charge from anions to cations, so they compare only between sites with like neighbours, and to about 0.03 electron. In our tests an imbalance of under 0.2 electron followed the gradient poorly.", "At Ca1, Ca2, Ca3 and P, a coarser mesh of k-points may change the gradient by up to a quarter, or by 0.04 × 10²¹ V/m² where it is small.", "Where the asymmetry is near 1, Vzz's sign and axis say little.", "The remaining notes are on the crystal's structure and ground state.", "The ground state's bands, in r²SCAN+rVV10, touch or overlap only slightly, and that functional can close a real gap."]}, "run_times": {"this_property": ["r²SCAN+rVV10 single point with electric field gradients, 2 runs (18 atoms, spin-polarised): 95 s (200 k-points) and 2.6 min (420 k-points) on 16 vCPUs (AMD EPYC).", "r²SCAN+rVV10 single point (18 atoms, 200 k-points, spin-polarised): 1.7 min on 16 vCPUs (AMD EPYC).", "Together these used 94 vCPU-minutes."]}}